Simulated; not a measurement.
{"formula": "Rb2CoPd2S4", "space_group": "Fmmm", "property": "effective masses", "method": {"name": "r²SCAN+rVV10 without spin–orbit coupling or phonons, as the bare bands' conductivity masses, averaged over each edge's carriers at 300 K", "program": "The DFT code and BoltzTraP2 26.3.1", "known_error": "We have no test on magnets or on bands as narrow as its holes', whose masses depend strongly on the functional, and whose real carriers often hop as small polarons."}, "notes": ["A carrier's mass is the harmonic mean over directions.", "The distance to the next band is the least at one k-point, among the states within 0.1 eV of the edge.", "The moments are held in their order, which a real crystal may have lost at 300 K. Another order, even of nearly the same energy, can halve or double a heavy mass.", "Values are capped at 50 mₑ. A heavier mass is only rough, and the interpolation's noise can make it far too light.", "The remaining notes are on the crystal's structure and ground state.", "r²SCAN's large moments can open a gap in a chalcogenide or pnictide of Fe, Co or Ni that is really a metal, as FeSe is, though a real gap may also be over twice as wide.", "r²SCAN+rVV10 can choose the wrong magnetic order, or give one to a crystal that really has none."], "caution": "Some of these results are doubtful; see the notes after them.", "structure": {"cell": {"a": 6.238, "b": 10.057, "c": 13.486}, "sites": [["Rb", "8i", 0, 0, 0.34], ["Co", "4a", 0, 0, 0], ["Pd", "8e", 0.25, 0.25, 0], ["S", "16m", 0, 0.1606, 0.1124]], "relaxed_in": "r²SCAN+rVV10", "starting_structure": "a calculated one, made by putting other elements into a structure from the Materials Project or the Crystallography Open Database and relaxing it with the learned potential PET-OMat"}, "values": {"electron_mass_mₑ": 1.2, "electron_masses_by_direction_mₑ": {"along a": 0.65, "along c": 1.6, "along b": 2.6}, "electron_density_of_states_mass_mₑ": 2.2, "effective_density_of_conduction_states_at_300_K_per_cm3": 8.3e+19, "distance_to_the_next_conduction_band_of_its_spin_eV": 0.08, "hole_mass_mₑ": 24, "hole_masses_by_direction_mₑ": {"along a": 10, "along c": 45, "along b": "over 50"}, "hole_density_of_states_mass_mₑ": 12, "effective_density_of_valence_states_at_300_K_per_cm3": 1e+21, "distance_to_the_next_valence_band_of_its_spin_eV": 0.26}, "ground_state": {"method": "r²SCAN+rVV10", "program": "dft", "energy_above_hull_meV_per_atom": 21, "magnetic_order": "antiferromagnetic"}, "notes_on_the_results": {"notes": ["Holes: 10.2 mₑ along a, 44.6 along c and 140 along b, with a harmonic mean of 23.6. Their density-of-states mass, with all bands and valleys, is 12.0 mₑ. At the edge's own wavevector, the next band of its spin lies 0.43 eV lower. Among the states within 0.1 eV of the edge, that vertical distance falls to about 0.26 eV.", "The gap of these bands, 0.78 eV, is well under HSE06's, 1.89, but HSE06 can overstate the gaps of such compounds, so either may be the nearer.", "The magnetic cell is twice as large as the crystal's primitive cell. That folds the bands, so the next band can be the same one, brought from another wavevector."]}, "run_times": {"this_property": ["r²SCAN+rVV10 single point with band energies, 7 runs (18 atoms, 96 k-points, spin-polarised): from 13 s (bands at 2 k-points) to 60 s (bands at 320 k-points) on 16 vCPUs, summing to 4.0 min.", "BoltzTraP2, band interpolation and Boltzmann transport (18 atoms, 16 bands, 425 irreducible k-points): 12 s on 4 vCPUs (AMD EPYC).", "Together these used 65 vCPU-minutes."]}}